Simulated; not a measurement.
{"formula": "BP", "space_group": "F-43m", "property": "a dopant's or impurity's charge states, levels and formation energy", "of": {"defect": "interstitial Si"}, "series": ["Guests between the atoms in BP (F-43m)", "Si between the atoms in different crystals"], "results": {"r²SCAN": {"method": {"name": "r²SCAN supercell at one k-point, searched from several starting structures in PBEsol, with more supplied afterwards, corrected for its size, and set against HSE06's band edges, with the energies of the states that are stable or nearly so from a larger supercell of 128 atoms at four k-points", "program": "VASP 6.6.1 for the supercells and the alignment of the band edges, and our DFT code for the host's permittivities, gap in HSE06 and competing phases, with our own scripts for the search, the relaxations and the size correction", "known_error": "As it's run here, against 10 measured levels of interstitials (all in Si or Ge), this method was 0.08 eV off on average, or 7% of the gap (18% at worst), where guessing mid-gap is 27% off. Any that it didn't find in the gap (2) count as at its edge. That passed our mark. The tests of the method as it's run here weren't blind: the calculation, and our rules for which values count, were refined after results on those cases had been seen, though nothing was fitted to them. Formation energies were checked only for 8 interstitial 3d metals in Si, and were 0.43 eV (16%) from measured ones on average, and mostly too low.", "formation_energies": "They are VASP's, all raised by 0.03 eV, which is our DFT code's difference from it on single points at a charge of +1, each with its own elements. That is because VASP's PAW files here are lighter."}, "values": {"host_band_gap_in_HSE06_eV": 1.96, "stable_charges": [2, 1, 0, -1], "transition_levels": [{"charges": "+2/+1", "above_valence_band_eV": 0.73, "below_conduction_band_eV": 1.23}, {"charges": "+1/0", "above_valence_band_eV": 1.32, "below_conduction_band_eV": 0.64}, {"charges": "0/-1", "above_valence_band_eV": 1.95, "below_conduction_band_eV": 0.01}], "formation_energy_with_fermi_level_at_valence_band_top_eV": {"+2": 5.77, "+1": 6.5, "0": 7.81, "-1": 9.76}, "formation_energy_with_fermi_level_in_mid_gap_eV": 7.48, "growth_for_these_energies": {"favours_the_defect": "most", "chemical_potentials_from_elements_at_0_K_eV": {"Si": 0.0}, "in_equilibrium_with": ["elemental Si"]}, "unpaired_electrons": {"+2": 0, "+1": 1, "0": 0, "-1": 1}, "capture_of_a_carrier": {"check_of_the_relaxation_energy": {"method": "r²SCAN in VASP, on its own structures, corrected for each cell's size", "in_128_atoms_with_four_k_points_eV": 0.24, "note": "With those four the defect's level is a partly filled band, which can hide a real Jahn–Teller distortion, so that cell's value may itself be too low."}, "doubt": "In r²SCAN a larger supercell with four k-points makes the relaxation energy 27% lower. With those four the defect's level is a partly filled band, which can hide a real Jahn–Teller distortion, so that cell's value may itself be too low. Neither cell's value is known to be right. This capture's own is the first cell's, so it and the distance, Huang–Rhys factor, barrier and emission that go with it can't be trusted. The zero-phonon line doesn't depend on it.", "charge_before": 2, "captures": "electron", "zero_phonon_line_eV": 1.23, "huang_rhys_factor": null, "classical_barrier_to_nonradiative_capture_eV": null, "emission_peak_if_radiative_eV": null, "emission_width_at_300_K_eV": null}}, "bader_charges": {"method": "Bader's partition of r²SCAN's density in our DFT code, on VASP's structures and spins, in units of e. They are usually much smaller than formal charges.", "doubt": "For this defect, or for many in silicon, our DFT code warned of the partition, or left some electrons in basins without a nucleus. So all these charges may be far off.", "by_the_cell's_charge": {"+2": {"guest": 2.42, "nearest_neighbours": [{"element": "P", "count": 4, "mean_charge": -1.26, "in_the_perfect_crystal": -0.68}]}, "+1": {"guest": 2.44, "nearest_neighbours": [{"element": "B", "count": 1, "mean_charge": -0.1, "in_the_perfect_crystal": 0.68}, {"element": "P", "count": 4, "mean_charge": -1.12, "in_the_perfect_crystal": -0.68}]}, "0": {"guest": 2.47, "nearest_neighbours": [{"element": "B", "count": 1, "mean_charge": -0.09, "in_the_perfect_crystal": 0.68}, {"element": "P", "count": 4, "mean_charge": -1.13, "in_the_perfect_crystal": -0.68}]}, "−1": {"guest": 2.47, "nearest_neighbours": [{"element": "B", "count": 1, "mean_charge": -0.05, "in_the_perfect_crystal": 0.68}, {"element": "P", "count": 4, "mean_charge": -1.11, "in_the_perfect_crystal": -0.68}]}}}, "second_code": {"method": "Our DFT code repeated the stable states in r²SCAN as single points on VASP's structures and spins, with its own PAW files and its own energies of the elements. It then searched each for a lower electronic state, with the spin free and the atoms held. The structures, the band edges, any change in a larger supercell and any hydrogen-like estimate are taken from the first calculation, so those aren't checked.", "levels_above_valence_band": {"(+2/+1)": {"VASP_eV": 0.73, "dft_eV": 0.67, "difference_as_percent_of_the_gap": -3.3}, "(+1/0)": {"VASP_eV": 1.32, "dft_eV": 1.3, "difference_as_percent_of_the_gap": -1.1}, "(0/−1)": {"VASP_eV": 1.95, "dft_eV": 1.92, "difference_as_percent_of_the_gap": -1.4}}, "formation_energy_from_the_elements_in_mid_gap": {"VASP_eV": 7.44, "dft_eV": 7.48, "difference_as_percent": 0.4}, "search_by_charge": {"+2": "It found no state more than 0.05 eV lower.", "+1": "It found no state more than 0.05 eV lower.", "0": "It found no state more than 0.05 eV lower.", "−1": "It found no state more than 0.05 eV lower."}}, "g0w0": {"method": "Our DFT code ran G₀W₀ from r²SCAN, without spin–orbit coupling, on the host's own cell, with a k-mesh of 5×5×5, and on the defect's closed shells, with the supercell's 54 sites and one k-point. A closed shell's quasiparticle gives the level with the atoms held, and our own code corrects that for the cell's size, taking its charge as a point. VASP's energy of the relaxation that follows is added where an electron leaves, and subtracted where one arrives. A level that takes several electrons at once is the mean of its steps. These levels weren't converged in the cell's size or checked against measurements, and a d or f level can depend strongly on the functional from which G₀W₀ starts.", "host's_gap_eV": 2.15, "levels": {"(+2/+1)": {"r²SCAN's_level_as_percent_of_HSE06's_gap": 37, "G₀W₀'s_level_above_its_valence_band_eV": 0.76, "as_percent_of_its_gap": 35, "steps": [{"from_charge": 2, "to_charge": 1, "G₀W₀'s_level_with_the_atoms_held_eV": 1.16, "change_in_a_larger_supercell_eV": -0.08}]}, "(+1/0)": {"r²SCAN's_level_as_percent_of_HSE06's_gap": 67, "G₀W₀'s_level_above_its_valence_band_eV": 1.37, "as_percent_of_its_gap": 63, "steps": [{"from_charge": 0, "to_charge": 1, "G₀W₀'s_level_with_the_atoms_held_eV": 0.51, "r²SCAN's_relaxation_energy_eV": 0.37, "change_in_a_larger_supercell_eV": 0.49}]}}}}, "HSE06": {"method": {"name": "HSE06 supercell at one k-point, with the atoms relaxed from where r²SCAN left them after a search in PBEsol, and from the structures that were supplied afterwards, and corrected for its size, with r²SCAN's changes of energy in a larger supercell of 128 atoms at four k-points", "program": "Our DFT code, after the semilocal runs in VASP 6.6.1, with our own scripts for the search, the relaxations and the size correction", "known_error": "As it's run here, against 9 measured levels of interstitials (all in Si or Ge), this method was 0.13 eV off on average, or 12% of the gap (28% at worst), where guessing mid-gap is 26% off. Any that it didn't find in the gap (2) count as at its edge. That missed our pass mark, since it lacked over a fifth of the levels. It gave no value for 1 more. The tests of the method as it's run here weren't blind: the calculation, and our rules for which values count, were refined after results on those cases had been seen, though nothing was fitted to them."}, "values": {"host_band_gap_eV": 1.96, "stable_charges": [2, 1, 0], "transition_levels": [{"charges": "+2/+1", "above_valence_band_eV": 0.64, "below_conduction_band_eV": 1.32}, {"charges": "+1/0", "above_valence_band_eV": 1.19, "below_conduction_band_eV": 0.78}], "capture_of_a_carrier": {"check_of_the_relaxation_energy": {"method": "r²SCAN in VASP, on its own structures, corrected for each cell's size", "in_the_first_supercell_at_one_k_point_eV": 0.37, "in_128_atoms_with_four_k_points_eV": 0.77}, "doubt": "In r²SCAN a larger supercell with four k-points makes the relaxation energy 108% higher. Neither cell's value is known to be right. This capture's own is the first cell's, so it and the distance, Huang–Rhys factor, barrier and emission that go with it can't be trusted. The zero-phonon line doesn't depend on it.", "charge_before": 0, "captures": "hole", "zero_phonon_line_eV": 1.19, "relaxation_energy_eV": 0.4, "mean_phonon_energy_meV": 57, "huang_rhys_factor": null, "classical_barrier_to_nonradiative_capture_eV": null, "emission_peak_if_radiative_eV": null, "emission_width_at_300_K_eV": null}}}, "DD-RSH-CAM": {"method": {"name": "DD-RSH-CAM supercell at one k-point, with the atoms relaxed from where r²SCAN left them after a search in PBEsol, and from the structures that were supplied afterwards, and corrected for its size, with r²SCAN's changes of energy in a larger supercell of 128 atoms at four k-points", "program": "Our DFT code, after the semilocal runs in VASP 6.6.1, with our own scripts for the search, the relaxations and the size correction", "known_error": "As it's run here, against 9 measured levels of interstitials (all in Si or Ge), this method was 0.23 eV off on average, or 20% of the gap (54% at worst), and mostly too high, where guessing mid-gap is 26% off. Any that it didn't find in the gap (2) count as at its edge. That missed our pass mark, since it lacked over a fifth of the levels. It gave no value for 1 more. The tests of the method as it's run here weren't blind: the calculation, and our rules for which values count, were refined after results on those cases had been seen, though nothing was fitted to them."}, "values": {"host_band_gap_eV": 1.95, "stable_charges": [2, 1, 0], "transition_levels": [{"charges": "+2/+1", "above_valence_band_eV": 0.62, "below_conduction_band_eV": 1.34}, {"charges": "+1/0", "above_valence_band_eV": 1.2, "below_conduction_band_eV": 0.75}], "capture_of_a_carrier": {"check_of_the_relaxation_energy": {"method": "r²SCAN in VASP, on its own structures, corrected for each cell's size", "in_the_first_supercell_at_one_k_point_eV": 0.37, "in_128_atoms_with_four_k_points_eV": 0.77}, "doubt": "In r²SCAN a larger supercell with four k-points makes the relaxation energy 108% higher. Neither cell's value is known to be right. This capture's own is the first cell's, so it and the distance, Huang–Rhys factor, barrier and emission that go with it can't be trusted. The zero-phonon line doesn't depend on it.", "charge_before": 0, "captures": "hole", "zero_phonon_line_eV": 1.2, "relaxation_energy_eV": 0.38, "mean_phonon_energy_meV": 56, "huang_rhys_factor": null, "classical_barrier_to_nonradiative_capture_eV": null, "emission_peak_if_radiative_eV": null, "emission_width_at_300_K_eV": null}}}}, "formation_energy_from_the_elements_in_mid_gap": {"about": "The guest comes from its element at 0 K, and any atom that it replaces returns to its own, so no compound limits their chemical potentials. The Fermi level is in the middle of HSE06's gap, and each method has its own lowest charge there. The elements have r²SCAN's structures and magnetic orders in each method, but for weak moments and moves worth under 0.05 eV, and any change that r²SCAN found in a larger supercell is added in each, unless the notes on HSE06 say otherwise. Unless it's noted otherwise, the r²SCAN and rev-vdW-DF2 values are VASP's, shifted by our DFT code's difference from it on single points in r²SCAN. The HSE06 value comes from the same code and supercells as its levels, with no dispersion forces. The rev-vdW-DF2 value comes from single points in VASP on r²SCAN's structures and spins, at each charge within 0.5 eV of the lowest in r²SCAN. HSE06's and rev-vdW-DF2's formation energies haven't been checked against measurements.", "r²SCAN": {"program": "VASP, shifted towards our DFT code", "charge": 1, "energy_eV": 7.48}, "HSE06": {"program": "our DFT code", "charge": 1, "energy_eV": 7.52, "by_charge_with_fermi_level_at_valence_band_top_eV": {"+2": 5.9, "+1": 6.54, "0": 7.72}}, "rev-vdW-DF2": {"program": "VASP, shifted towards our DFT code", "charge": 1, "energy_eV": 7.35}, "agreement": {"on_the_sign": "they agree", "spread_eV": 0.17, "spread_as_percent_of_the_mean_size": 2}}, "explaining_quantities": {"about": "These are for the first supercell, and the charges that came out stable, except those whose energy is only an estimate. Each functional relaxes from the last one's structure, and stops once it's predicted to gain under 8 meV more (16 in r²SCAN, after its first step), so distances may be a few hundredths of an Å off its own minimum, or still the last one's. One k-point can split bonds that should be equal, by as much as 6% for a soft centre in a narrow gap, and so a splitting of that size doesn't show a real distortion. A guest's move off its site may be false too. Orbitals are Kohn–Sham ones at the supercell's one k-point, which misses the band edges, and count from that functional's own valence-band top with no correction for the cell's charge, so they aren't transition levels. The nearest atoms needn't all be bonded.", "host_band_edges_on_r²SCAN's_structure_with_the_mean_potentials_aligned": {"r²SCAN": {"valence_band_top_eV": 0.0, "conduction_band_bottom_eV": 1.44}, "HSE06": {"valence_band_top_eV": -0.38, "conduction_band_bottom_eV": 1.58}}, "host_static_permittivity_in_r²SCAN_principal_values": [8.8, 8.8, 8.8], "r²SCAN": {"moments_and_shares": "within VASP's atomic spheres", "by_charge": {"+2": {"no_atom_moved_in_this_functional": true, "nearest_atoms_Å": {"P": [2.15, 2.15, 2.17, 2.17]}, "largest_move_of_a_host_atom_Å": 3.27, "the_cell's_moment_μB": 0, "highest_filled_orbital": {"eV": -0.4, "percent_on_the_guest": 1}, "lowest_empty_orbital": {"eV": 1.38, "percent_on_the_guest": 1}}, "+1": {"nearest_atoms_Å": {"B": [2.1], "P": [2.14, 2.15, 2.19, 2.26]}, "largest_move_of_a_host_atom_Å": 2.4, "the_cell's_moment_μB": 1, "moment_on_the_guest_μB": 0.01, "highest_filled_orbital": {"eV": 0.38, "percent_on_the_guest": 2}, "lowest_empty_orbital": {"eV": 1.02, "percent_on_the_guest": 2}}, "0": {"nearest_atoms_Å": {"B": [2.06], "P": [2.14, 2.16, 2.16, 2.3]}, "largest_move_of_a_host_atom_Å": 2.44, "the_cell's_moment_μB": 0, "highest_filled_orbital": {"percent_on_the_guest": 2}, "lowest_empty_orbital": {"eV": 1.54, "percent_on_the_guest": 2}}, "-1": {"no_atom_moved_in_this_functional": true, "nearest_atoms_Å": {"B": [2.01], "P": [2.13, 2.14, 2.17, 2.32]}, "largest_move_of_a_host_atom_Å": 2.41, "the_cell's_moment_μB": 1, "moment_on_the_guest_μB": 0.0, "highest_filled_orbital": {"eV": 1.31, "percent_on_the_guest": 2}, "lowest_empty_orbital": {"eV": 1.86, "percent_on_the_guest": 4}}}}, "HSE06": {"moments_and_shares": "Hirshfeld's and Voronoi's, in our DFT code", "by_charge": {"+2": {"nearest_atoms_Å": {"P": [2.15, 2.16, 2.17, 2.18]}, "largest_move_of_a_host_atom_Å": 3.27, "the_cell's_moment_μB": 0, "highest_filled_orbital": {"eV": -0.48, "percent_on_the_guest": 2}, "lowest_empty_orbital": {"eV": 1.95, "percent_on_the_guest": 4}}, "+1": {"nearest_atoms_Å": {"B": [2.1], "P": [2.14, 2.16, 2.2, 2.27]}, "largest_move_of_a_host_atom_Å": 2.4, "the_cell's_moment_μB": 1, "moment_on_the_guest_μB": 0.07, "highest_filled_orbital": {"eV": 0.46, "percent_on_the_guest": 6}, "lowest_empty_orbital": {"eV": 1.51, "percent_on_the_guest": 6}}, "0": {"nearest_atoms_Å": {"B": [2.06], "P": [2.14, 2.16, 2.16, 2.31]}, "largest_move_of_a_host_atom_Å": 2.45, "the_cell's_moment_μB": 0, "highest_filled_orbital": {"eV": 0.3, "percent_on_the_guest": 7}, "lowest_empty_orbital": {"eV": 2.1, "percent_on_the_guest": 4}}}}, "DD-RSH-CAM": {"moments_and_shares": "Hirshfeld's and Voronoi's, in our DFT code", "by_charge": {"+2": {"nearest_atoms_Å": {"P": [2.15, 2.16, 2.17, 2.18]}, "largest_move_of_a_host_atom_Å": 3.27, "the_cell's_moment_μB": 0, "highest_filled_orbital": {"eV": -0.47, "percent_on_the_guest": 2}, "lowest_empty_orbital": {"eV": 1.98, "percent_on_the_guest": 4}}, "+1": {"nearest_atoms_Å": {"B": [2.1], "P": [2.14, 2.16, 2.2, 2.26]}, "largest_move_of_a_host_atom_Å": 2.4, "the_cell's_moment_μB": 1, "moment_on_the_guest_μB": 0.06, "highest_filled_orbital": {"eV": 0.45, "percent_on_the_guest": 6}, "lowest_empty_orbital": {"eV": 1.55, "percent_on_the_guest": 5}}, "0": {"nearest_atoms_Å": {"B": [2.06], "P": [2.14, 2.16, 2.16, 2.3]}, "largest_move_of_a_host_atom_Å": 2.44, "the_cell's_moment_μB": 0, "highest_filled_orbital": {"eV": 0.3, "percent_on_the_guest": 7}, "lowest_empty_orbital": {"eV": 2.11, "percent_on_the_guest": 4}}}}}, "structure": {"host": {"relaxed_in": "r²SCAN", "relaxed_by": "our DFT code", "cell": {"a": 4.536}, "sites": [["B", "4a", 0, 0, 0], ["P", "4c", 0.25, 0.25, 0.25]], "starting_structure": "a measured one from the Crystallography Open Database"}, "defect_in_r²SCAN": {"supercell_vectors_Å": [[-6.804, 0.0, 6.804], [0.0, 6.804, 6.804], [-6.804, 6.804, 0.0]], "the_16_nearest_atoms_from_the_guest_by_charge_Å": {"+2": [["P", 1.27, 1.22, 1.23], ["P", -1.22, 1.23, -1.27], ["P", -1.13, -1.47, 1.12], ["P", 1.25, -1.26, -1.25], ["B", -2.19, 0.73, 2.25], ["B", 0.06, 2.25, -2.31], ["B", 2.32, 2.24, -0.05], ["B", -2.26, -0.03, -2.32], ["B", -2.24, 2.35, -0.06], ["B", 2.32, -0.03, 2.27], ["B", 0.07, 2.36, 2.26], ["B", 0.03, -2.31, -2.31], ["B", 2.33, -2.31, -0.01], ["B", 2.32, -0.03, -2.32], ["B", -2.27, -2.39, -0.08], ["B", 0.09, -2.38, 2.3]], "+1": [["B", -0.41, 1.31, 1.58], ["P", -1.18, -1.46, 1.04], ["P", -1.13, 1.09, -1.48], ["P", 1.59, 1.14, 0.99], ["P", 1.28, -1.31, -1.33], ["B", -2.2, 2.11, -0.22], ["B", -2.3, -0.29, 2.11], ["B", 0.57, 2.49, 1.88], ["B", 0.12, -2.47, 2.07], ["B", 2.47, -0.18, 2.1], ["B", 0.13, 2.12, -2.52], ["B", -2.16, -2.48, -0.24], ["B", -2.15, -0.18, -2.5], ["B", 2.51, 2.15, -0.31], ["B", 2.39, -2.43, -0.19], ["B", 2.38, -0.16, -2.46]], "0": [["B", -1.11, 0.45, 1.67], ["P", 1.51, 1.19, 0.95], ["P", -1.18, -1.6, 0.84], ["P", -1.06, 1.1, -1.53], ["P", 1.33, -1.25, -1.41], ["B", -2.4, -0.45, 1.74], ["B", -2.11, 2.16, -0.29], ["B", 0.34, 2.32, 2.04], ["B", 0.16, -2.46, 1.98], ["B", 2.5, -0.12, 1.99], ["B", -2.09, -0.14, -2.58], ["B", 2.52, 2.16, -0.33], ["B", 0.19, 2.14, -2.57], ["B", -2.14, -2.56, -0.41], ["B", 2.45, -2.39, -0.28], ["B", 0.2, -2.37, -2.54]], "-1": [["B", -1.04, 0.44, 1.65], ["P", 1.51, 1.2, 0.91], ["P", -1.19, -1.58, 0.8], ["P", -1.04, 1.1, -1.55], ["P", 1.33, -1.25, -1.44], ["B", -2.38, -0.45, 1.71], ["B", -2.1, 2.15, -0.31], ["B", 0.34, 2.32, 2.01], ["B", 0.15, -2.44, 1.94], ["B", 2.5, -0.11, 1.96], ["B", -2.09, -0.14, -2.61], ["B", 2.53, 2.17, -0.35], ["B", -2.15, -2.57, -0.44], ["B", 0.2, 2.15, -2.6], ["B", 2.46, -2.38, -0.31], ["P", -3.25, 0.94, 0.74]]}}}, "notes": {"on all the methods": ["Charges from +4 to −2 were calculated, in a supercell of 54 atoms whose images lie 9.6 Å apart. There, at one mean-value k-point, away from Γ, VASP relaxed 110 defect structures with PBEsol, and then, with r²SCAN, the best at each charge that the defect held. A relaxation stops, often at its first step in the second functional, once it is predicted to gain under 4 meV more in the first or 8 meV in the second (16 after its first step), and that gain is counted. One that runs out of steps may have up to 50 meV left. The size correction (after Kumagai and Oba) uses a static permittivity of 8.8. Of the structures in PBEsol, 60 began from random places, at charges of +3, +2, +1, 0 and −1, and one of these came to no usable end. Where PBEsol left other forms near the best there, the lowest few were relaxed in r²SCAN too. Last, seven in PBEsol began from the best structure of a nearby charge. That stage, with its finds carried to nearby charges, lowered the first supercell's own state by 0.12 eV at −1. After all that, four more structures were supplied, since other runs of ours suggested a lower state or a further stable charge. At +2, +1, 0 and −1 there were four that we had reached by relaxations, at this charge or others, from a starting structure with the guest in a host atom's place and that atom beside it. Each was relaxed in r²SCAN in the first supercell and, if it was sound there, in the larger one, which decides. That lowered r²SCAN's own state by 1.13 eV at +2, 1.27 eV at +1, 0.78 eV at 0 and 0.89 eV at −1. Each form that we had reached so was also tried in PBEsol at any nearby charge where it seemed promising, and only the best were supplied.", "But for what was supplied, only its likeliest places and some random ones were calculated, so a lower one may have been missed.", "A guest that takes a host atom's site, and leaves that atom between the others, can count as this defect too, but the search often misses such forms. The values aren't compared with those of the two as separate defects, which may cost less.", "Only the nearest neighbours are listed, so longer bonds may be left out.", "Every value leaves out spin–orbit coupling, which in r²SCAN hardly changes the host's gap.", "The host was relaxed with its symmetry kept. On a coarser k-mesh that both codes took, VASP's gap with the supercell's PAW files differs from our DFT code's in HSE06 by −0.009 eV (−0.5%), and in DD-RSH-CAM by +0.012 eV (+0.6%).", "DD-RSH-CAM's share of exact exchange comes from the electronic permittivity in r²SCAN, and wasn't made self-consistent. Fitted to the screening in the random-phase approximation on r²SCAN's bands, its inverse range is 1.42 Å⁻¹.", "The search can still miss a lower structure. In 91 settled defects of a random sample, twelve further random starting structures at each charge that they held lowered the least energy at some Fermi level by over 0.1 eV in 11, in r²SCAN's first supercell. The median of those falls was 0.4 eV (17% of the gap), and the largest 1.9 eV. Counting unstable charges too, 27 of 424 states fell by over 0.1 eV. This record's values include no such further random structures.", "At a charge of −1, the stage with random starts replaced the search's earlier state, for a gain of under 0.5 eV. That earlier state didn't go on to any larger supercell or hybrid, where it could be the lower. ", "To scale any error here, 0.1 eV is 5.1% of this crystal's gap in HSE06. The tests and other runs of ours that the methods' notes cite mostly used earlier builds of the programs."], "on r²SCAN": ["Aligned by the mean electrostatic potential, HSE06's valence-band top lies 0.38 eV below r²SCAN's, and its conduction-band bottom 0.14 eV above r²SCAN's, whose gap is 1.44 eV with the supercell's settings. Unless it is said below, a deep level stays put while those edges move, so its depth changes by that edge's shift.", "With r²SCAN, VASP also relaxed the states that are stable or nearly so in a larger supercell, of 128 atoms whose images lie 12.8 Å apart, and corrected them likewise. That changed their energies by −0.09 eV at +3, −0.40 eV at +2, −0.48 eV at +1, +0.01 eV at 0 and −0.04 eV at −1. In that cell they and the perfect crystal were last relaxed with four k-points in place of one, which by itself changed their energies by up to 0.11 eV. The results include those changes, while the structures and the relaxation that follows a capture are the first cell's. Any other charge takes the change of the nearest one that was repeated. Counting from the valence-band top, the first cell alone gave (+2/+1) at 0.81 eV; (+1/0) at 0.83 eV. A still larger cell might move (+1/0) and the formation energy by up to as much again, either way.", "At a charge of +2, it has 4 P at 2.16 Å, and one B atom has moved 3.3 Å away from it. At a charge of +1, with one unpaired electron and 49% of the atoms' spin on two B, it has 1 B at 2.10 Å and 4 P at 2.14 to 2.26 Å, and one B atom has moved 2.4 Å away from it. At a charge of 0, it has 1 B at 2.06 Å and 4 P at 2.14 to 2.30 Å, and one B atom has moved 2.4 Å away from it. At a charge of −1, with one unpaired electron and 47% of the atoms' spin on one B, it has 1 B at 2.01 Å and 4 P at 2.13 to 2.32 Å, and one B atom has moved 2.4 Å away from it.", "At a charge of +2 the defect can capture an electron from the conduction-band bottom, which frees 1.23 eV. The atoms then move, by 4.3 amu^½ Å in mass-weighted distance, and give 0.33 eV to phonons. By the forces that set off that motion, the phonons' mean energy is 38 meV. Any error in HSE06's gap passes into these energies. In our tests of an earlier version of this method in GaN, emission peaks were 0.15 to 0.9 eV too low, or 4 to 26% of its gap. In r²SCAN a larger supercell with four k-points makes the relaxation energy 27% lower. With those four the defect's level is a partly filled band, which can hide a real Jahn–Teller distortion, so that cell's value may itself be too low. Neither cell's value is known to be right. This capture's own is the first cell's, so it and the distance, Huang–Rhys factor, barrier and emission that go with it can't be trusted. The zero-phonon line doesn't depend on it.", "With the Fermi level at the valence-band top, the formation energy is 7.93 eV at a charge of +4, 6.99 eV at +3 and 13.15 eV at −2. By these runs those charges are never stable, and in a larger cell the defect may not keep them.", "The level (0/−1) lies inside r²SCAN's own conduction band, and would leave the gap if it moved with that edge to HSE06's. The level (0/−1) lies so near the conduction-band bottom that the charge −1 may not be stable.", "The chemical potentials rest on energies at 0 K in r²SCAN, by our DFT code, of the elements, the host and any competing phases, each relaxed within its symmetry and searched for lower magnetic states in small cells. Those phases were picked from lists of known and predicted crystals by earlier calculations and learned potentials' estimates, so one may have been missed. Unmeasured cells that seem to be only the host with a little of the guest weren't counted.", "At a charge of +2, +1, 0 and −1 it has in effect taken one B's site in the first supercell, so the atom without a site is the host's."], "on HSE06": ["Our DFT code then relaxed the perfect cell and eleven of the defect's structures in HSE06, on the same lattice. The perfect cell's atoms hardly moved. The valence-band top is the perfect cell's highest level, moved by HSE06's step from its k-point to the true top, and the gap of 2.0 eV is HSE06's by our DFT code.", "At each structure's end our DFT code searched for a lower electronic state, with the net spin free. The atoms were held in that search, so it can miss a state that is lower only once they have moved. For the states that count it found none more than 0.03 eV lower.", "Last, this hybrid relaxed the defect straight from each supplied structure. At +2, +1 and 0 that gave the state that counts, whose gain on relaxing is from there. At −1 that came to no usable end.", "With r²SCAN, VASP also relaxed the states that are stable or nearly so in a larger supercell, of 128 atoms whose images lie 12.8 Å apart, and corrected them likewise. That changed their energies by −0.09 eV at +3, −0.40 eV at +2, −0.48 eV at +1, +0.01 eV at 0 and −0.04 eV at −1. In that cell they and the perfect crystal were last relaxed with four k-points in place of one, which by itself changed their energies by up to 0.11 eV. HSE06 wasn't run in that cell, and its energies at those charges are given the same changes. A still larger cell might move a level by up to as much again, either way. Any other charge takes the change of the nearest one that was repeated. But the hybrid's state takes −0.16 eV at −1 instead, which is r²SCAN's change for another of its structures or spins.", "As the Fermi level rises through the gap, the defect's charge goes from +2 to +1, then 0. (+2/+1) lies 0.64 eV above the valence-band top and 1.32 eV below the conduction-band bottom. (+1/0) lies 1.19 eV above the valence-band top and 0.78 eV below the conduction-band bottom. No negative state was found to be stable in the gap.", "Counting from the valence-band top, the study from r²SCAN's energies, in the same gap, has (+2/+1) at 0.73 eV; (+1/0) at 1.32 eV; (0/−1) at 1.95 eV.", "At a charge of +2, it has 4 P at 2.16 Å, and one B atom has moved 3.3 Å away from it. At a charge of +1, with one unpaired electron and 48% of the atoms' spin on two B and two P, it has 1 B at 2.10 Å and 4 P at 2.14 to 2.27 Å, and one B atom has moved 2.4 Å away from it. At a charge of 0, it has 1 B at 2.06 Å and 4 P at 2.14 to 2.31 Å, and one B atom has moved 2.4 Å away from it.", "The defect's own relaxation in HSE06 gained 0.00 eV at +4, 0.00 eV at +3, 0.01 eV at +2, 0.01 eV at +1, 0.02 eV at 0, 0.02 eV at −1 and 0.01 eV at −2.", "At a charge of 0 the defect can capture a hole from the valence-band top, which frees 1.19 eV. The atoms then move, by 1.8 amu^½ Å in mass-weighted distance, and give 0.40 eV to phonons. By the forces that set off that motion, the phonons' mean energy is 57 meV. Any error in HSE06's gap passes into these energies. This hybrid's light, as it's calculated here, wasn't checked against measurement. In r²SCAN a larger supercell with four k-points makes the relaxation energy 108% higher. Neither cell's value is known to be right. This capture's own is the first cell's, so it and the distance, Huang–Rhys factor, barrier and emission that go with it can't be trusted. The zero-phonon line doesn't depend on it.", "At a charge of +2, +1 and 0 it has in effect taken one B's site in the first supercell, so the atom without a site is the host's."], "on DD-RSH-CAM": ["Our DFT code then relaxed the perfect cell and eleven of the defect's structures in DD-RSH-CAM, on the same lattice. The perfect cell's atoms hardly moved. The valence-band top is the perfect cell's highest level, moved by DD-RSH-CAM's step from its k-point to the true top, and the gap of 2.0 eV is DD-RSH-CAM's by our DFT code. DD-RSH-CAM's share of exact exchange falls from 100% at short range to 11% at long range, which is the inverse of the crystal's electronic permittivity, and is half way between at 0.3 Å.", "At each structure's end our DFT code searched for a lower electronic state, with the net spin free. The atoms were held in that search, so it can miss a state that is lower only once they have moved. For the states that count it found none more than 0.03 eV lower.", "Last, this hybrid relaxed the defect straight from each supplied structure. At +2, +1 and 0 that gave the state that counts, whose gain on relaxing is from there. At −1 that came to no usable end.", "With r²SCAN, VASP also relaxed the states that are stable or nearly so in a larger supercell, of 128 atoms whose images lie 12.8 Å apart, and corrected them likewise. That changed their energies by −0.09 eV at +3, −0.40 eV at +2, −0.48 eV at +1, +0.01 eV at 0 and −0.04 eV at −1. In that cell they and the perfect crystal were last relaxed with four k-points in place of one, which by itself changed their energies by up to 0.11 eV. DD-RSH-CAM wasn't run in that cell, and its energies at those charges are given the same changes. A still larger cell might move a level by up to as much again, either way. Any other charge takes the change of the nearest one that was repeated. But the hybrid's state takes −0.16 eV at −1 instead, which is r²SCAN's change for another of its structures or spins.", "As the Fermi level rises through the gap, the defect's charge goes from +2 to +1, then 0. (+2/+1) lies 0.62 eV above the valence-band top and 1.34 eV below the conduction-band bottom. (+1/0) lies 1.20 eV above the valence-band top and 0.75 eV below the conduction-band bottom. No negative state was found to be stable in the gap.", "Counting from the valence-band top, the study from r²SCAN's energies, in HSE06's gap of 2.0 eV, has (+2/+1) at 0.73 eV; (+1/0) at 1.32 eV; (0/−1) at 1.95 eV. That puts (+2/+1) 1.23 eV, (+1/0) 0.64 eV and (0/−1) 0.01 eV below HSE06's conduction-band bottom.", "At a charge of +2, it has 4 P at 2.15 to 2.18 Å, and one B atom has moved 3.3 Å away from it. At a charge of +1, with one unpaired electron and 48% of the atoms' spin on two B and two P, it has 1 B at 2.10 Å and 4 P at 2.14 to 2.26 Å, and one B atom has moved 2.4 Å away from it. At a charge of 0, it has 1 B at 2.06 Å and 4 P at 2.14 to 2.30 Å, and one B atom has moved 2.4 Å away from it.", "The defect's own relaxation in DD-RSH-CAM gained 0.00 eV at +4, 0.00 eV at +3, 0.01 eV at +2, 0.01 eV at +1, 0.01 eV at 0, 0.02 eV at −1 and 0.01 eV at −2.", "At a charge of 0 the defect can capture a hole from the valence-band top, which frees 1.20 eV. The atoms then move, by 1.8 amu^½ Å in mass-weighted distance, and give 0.38 eV to phonons. By the forces that set off that motion, the phonons' mean energy is 56 meV. Any error in DD-RSH-CAM's gap passes into these energies. This hybrid's light, as it's calculated here, wasn't checked against measurement. In r²SCAN a larger supercell with four k-points makes the relaxation energy 108% higher. Neither cell's value is known to be right. This capture's own is the first cell's, so it and the distance, Huang–Rhys factor, barrier and emission that go with it can't be trusted. The zero-phonon line doesn't depend on it.", "At a charge of +2, +1 and 0 it has in effect taken one B's site in the first supercell, so the atom without a site is the host's."]}, "run_times": ["HSE06 single point, with a search for lower states, in our DFT code (54 atoms): 39 s on 8 vCPUs (AMD EPYC).", "HSE06 relaxation, with a search for lower states, in our DFT code, 8 runs (54 to 55 atoms): 28 to 129 s each on 8 vCPUs (AMD EPYC, Intel Xeon).", "HSE06 band edges of the host in our DFT code (2 atoms): 4 s on 16 vCPUs (AMD EPYC).", "DD-RSH-CAM single point, with a search for lower states, in our DFT code (54 atoms): 41 s on 8 vCPUs (AMD EPYC).", "DD-RSH-CAM relaxation, with a search for lower states, in our DFT code, 8 runs (54 to 55 atoms): 19 to 113 s each on 8 vCPUs (AMD EPYC, Intel Xeon).", "DD-RSH-CAM band edges of the host in our DFT code (2 atoms): 5 s on 16 vCPUs (AMD EPYC).", "HSE06 relaxation, with a search for lower states, in our DFT code, 5 runs (55 atoms): 10 to 16 s each on one H100.", "HSE06 single point, with a search for lower states, in our DFT code (55 atoms): 11 s on one H100.", "DD-RSH-CAM relaxation, with a search for lower states, in our DFT code, 5 runs (55 atoms): 14 to 20 s each on one H100.", "DD-RSH-CAM single point, with a search for lower states, in our DFT code (55 atoms): 13 s on one H100.", "HSE06 single point of a reference in our DFT code (2 atoms): 7 s on 8 vCPUs (AMD EPYC).", "r²SCAN single point, with a search for lower states, in our DFT code, 5 runs (54 to 55 atoms): 16 to 40 s each on 8 vCPUs (AMD EPYC, AMD EPYC 9755).", "r²SCAN single point of a reference in our DFT code (2 atoms): 3 s on 8 vCPUs (AMD EPYC).", "G₀W₀ of the host in our DFT code (2 atoms): 12 s on 16 vCPUs (Intel Xeon).", "G₀W₀ of a doped supercell in our DFT code, 2 runs (55 atoms): 16 to 25 s each on 16 vCPUs (AMD EPYC 9755, Intel Xeon 6975P-C)."]}